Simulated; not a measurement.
{"formula": "Sc4MgNi5", "space_group": "P4/mmm", "property": "electric field gradients and quadrupole couplings", "method": {"name": "r²SCAN", "program": "our DFT code", "known_error": "In our tests on 74 crystals, 83 quadrupole couplings of various elements lay typically 10% from the measured ones, and within 25% four times in five, though small ones can be far off."}, "notes": ["The gradients are for atoms at rest. Vzz is the tensor's principal value of largest size. A coupling is the size of eQVzz/h, for the isotope's tabulated quadrupole moment Q (Stone, IAEA, INDC(NDS)-0833, 2021). A site's number counts its element's sites in the structure's order."], "caution": "Some of these results are doubtful; see the notes after them.", "values": {"sites": {"Sc1": {"Vzz_1e21_V_per_m2": 0.25, "asymmetry": 0.0, "Vzz_axis": "along c", "isotope": "45Sc", "quadrupole_coupling_size_MHz": 1.36, "highest_NQR_line_MHz": 0.291}, "Sc2": {"Vzz_1e21_V_per_m2": -0.15, "asymmetry": 0.0, "Vzz_axis": "along c", "isotope": "45Sc", "quadrupole_coupling_size_MHz": 0.818, "highest_NQR_line_MHz": 0.175}, "Mg": {"Vzz_1e21_V_per_m2": 0.02}, "Ni1": {"Vzz_1e21_V_per_m2": -0.19, "asymmetry": 0.0, "isotope": "61Ni", "quadrupole_coupling_size_MHz": 0.757, "highest_NQR_line_MHz": 0.378}, "Ni2": {"Vzz_1e21_V_per_m2": -0.82, "asymmetry": 0.0, "isotope": "61Ni", "quadrupole_coupling_size_MHz": 3.21, "highest_NQR_line_MHz": 1.6}, "Ni3": {"Vzz_1e21_V_per_m2": -0.36, "asymmetry": 0.0, "isotope": "61Ni", "quadrupole_coupling_size_MHz": 1.4, "highest_NQR_line_MHz": 0.702}}}, "structure": {"cell": {"a": 3.133, "c": 15.526}, "sites": [["Sc", "2g", 0, 0, 0.1942], ["Sc", "2g", 0, 0, 0.3979], ["Mg", "1a", 0, 0, 0], ["Ni", "1d", 0.5, 0.5, 0.5], ["Ni", "2h", 0.5, 0.5, 0.0974], ["Ni", "2h", 0.5, 0.5, 0.2957]], "relaxed_in": "r²SCAN", "starting_structure": "a calculated one from the Alexandria database"}, "ground_state": {"method": "r²SCAN", "program": "our DFT code", "energy_above_hull_meV_per_atom": 31, "magnetic_order": "none"}, "notes_on_the_results": {"notes": ["At Sc2, a coarser mesh of k-points changes the gradient by 18%.", "The gradient at Ni1, Ni2 and Ni3 is less sure than the known error says. In our repeats of gradients over 0.3 × 10²¹ V/m² that passed our other checks, our DFT code's and VASP's sizes differed by over a quarter at 17 of 48 sites of Ni and 12 of 44 of Ir, against 4% of all others.", "At Mg, Ni1, Ni2 and Ni3, a coarser mesh of k-points may change the gradient by up to a quarter, or by 0.04 × 10²¹ V/m² where it is small.", "At Mg the asymmetry comes out as 0.00, and 25Mg's coupling and highest NQR line as 0.077 and 0.023 MHz. Only Vzz is given as a value, and it shows only that the gradient is near zero, since in a metal so small a one may be mostly the k-mesh's noise."]}, "run_times": {"this_property": ["Our DFT code, r²SCAN single point with electric field gradients (10 atoms, 2,646 k-points): 22 s on 16 vCPUs (AMD EPYC).", "Our DFT code, r²SCAN single point with electric field gradients (10 atoms, 1,176 k-points): 37 s on 4 vCPUs (AMD EPYC).", "Together these used 8.3 vCPU-minutes."]}}